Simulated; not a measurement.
{"formula": "Ba9Y2Si6O24", "space_group": "R-3", "property": "elastic stiffness", "method": {"name": "r²SCAN, from the stresses under strains of about 1% with the atoms relaxed, at 0 K", "program": "dft", "known_error": "In our tests of r²SCAN on semiconductors and insulators without moments, the bulk modulus was typically 6% from the measured one (167 crystals), and the shear modulus 4%, mostly too high (57)."}, "notes": ["The constants are the independent ones, in Voigt's notation, with x along a and y in the plane of a and b.", "The first three moduli are a polycrystal's, as Hill's means of Reuss's and Voigt's bounds, and they give the sound speeds and the Debye temperature. The hydrostatic bulk modulus is a single crystal's, in the limit of zero pressure. The minimum conductivity is Cahill's estimate of what vibrations alone would carry in the same solid fully disordered, at high temperature, and isn't the crystal's.", "An elastically stable crystal can still have unstable vibrations.", "The remaining notes are on the crystal's structure and ground state.", "The gap in r²SCAN is typically 20 to 30% too narrow, by our tests."], "structure": {"cell": {"a": 10.039, "c": 22.222}, "sites": [["Ba", "3a", 0, 0, 0], ["Ba", "6c", 0, 0, 0.3374], ["Ba", "18f", 0.0034, 0.3061, 0.5575], ["Y", "6c", 0, 0, 0.1642], ["Si", "18f", 0.0049, 0.3531, 0.4067], ["O", "18f", 0.0032, 0.1952, 0.4254], ["O", "18f", 0.0073, 0.1823, 0.7778], ["O", "18f", 0.0069, 0.8275, 0.8987], ["O", "18f", 0.0253, 0.3974, 0.3366]], "relaxed_in": "r²SCAN", "starting_structure": "a calculated one from the Materials Project"}, "values": {"bulk_modulus_GPa": 80.3, "shear_modulus_GPa": 47.8, "young_modulus_GPa": 120, "poisson_ratio": 0.25, "elastically_stable": true, "elastic_constants_GPa": {"C11": 149, "C12": 50.7, "C13": 42.1, "C33": 155, "C44": 44.4, "C14": -0.8, "C15": -9.2}, "density_g_per_cm3": 5.05, "hydrostatic_bulk_modulus_GPa": 80.3, "bulk_modulus_bounds_GPa": [80.3, 80.3], "shear_modulus_bounds_GPa": [46.8, 48.7], "universal_anisotropy_index": 0.21, "bulk_over_shear_modulus": 1.68, "young_moduli_along_x_y_z_GPa": [123, 123, 137], "linear_compressibilities_along_x_y_z_per_TPa": [4.13, 4.13, 4.2], "longitudinal_sound_speed_km_per_s": 5.34, "transverse_sound_speed_km_per_s": 3.08, "mean_sound_speed_km_per_s": 3.41, "debye_temperature_K": 405, "minimum_lattice_thermal_conductivity_W_per_m_K": 1.0}, "ground_state": {"method": "r²SCAN", "program": "dft", "energy_above_hull_meV_per_atom": 5, "magnetic_order": "none"}, "run_times": {"this_property": ["r²SCAN relaxation in a fixed cell for the elastic constants, 5 runs (41 atoms, 3×3×3 k-mesh): from 14 s (3 steps) to 44 s (5 steps) on 16 vCPUs (AMD EPYC), summing to 2.8 min."]}}